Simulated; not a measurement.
{"formula": "La3Zn2Ga", "space_group": "Cmmm", "property": "orbital make-up of the electronic states", "method": {"name": "r²SCAN, with Löwdin's projections of the states", "program": "our DFT code", "known_error": "In our tests on 61 crystals, our DFT code and VASP agreed within 0.05 eV on a centre and 1 point on a share nine times in ten, but another choice of orbitals often changes a share by 10 to 60% of itself, and typically moves a centre by 0.1 eV, or by 0.3 for an early metal's d and 0.7 for a metal's p."}, "notes": ["Our DFT code projects the states on free atoms' orbitals, made orthogonal by Löwdin's method, and our own script averages over energy, so counts and shares are approximate.", "A shell's centre is the mean energy of the middle 80% of its filled states, over all its element's atoms, and its marks are the means around their 10% and 90% points. Its count includes its share of the bonds, so a formally empty shell has one too.", "In our tests against measurement (in arXiv:1505.05245 and arXiv:2007.11150), r²SCAN put the d states of Zn and Cd 1.6 to 3.2 eV too high.", "Energies are from the Fermi level, and states are counted down to −12 eV, or −17 for La 5d, Zn 3d, Ga 4s and Ga 4p. A shell may have gaps between its marks, so its centre is a mean and needn't be a level. Weight in a distant band can pull a mark far out, and the centre too.", "Densities of states are of both spins, and are converged to about 5%, except beside narrow peaks and in dips. Those at the Fermi level are averaged over about 0.1 eV, so beside a steep edge they take in its tail.", "The rest of the states lies in shells that aren't named, such as most elements' outer s, or in no orbital, as between the atoms. Most metals' empty p shells aren't projected on, so their neighbours' counts and shares take in part of that weight.", "The d shell of La is wide enough to take in part of the neighbours' states, so its weight in the filled states and at the Fermi level can be too high.", "The f shell of La is empty in the free atom, so its count is mixed in from other states, and its weight in the filled states and at the Fermi level depends much on the projection."], "structure": {"cell": {"a": 5.325, "b": 15.958, "c": 3.763}, "sites": [["La", "2a", 0, 0, 0], ["La", "4i", 0, 0.3354, 0], ["Zn", "4j", 0, 0.1711, 0.5], ["Ga", "2c", 0.5, 0, 0.5]], "relaxed_in": "r²SCAN", "starting_structure": "a calculated one from the Alexandria database"}, "values": {"filled_shells": {"La 5d": {"electrons_per_atom": 2.5, "centre_eV": -1.61, "lower_mark_eV": -4.8, "upper_mark_eV": -0.2}, "La 4f": {"electrons_per_atom": 0.2, "centre_eV": -0.92, "lower_mark_eV": -3.7, "upper_mark_eV": -0.1}, "Zn 3d": {"electrons_per_atom": 9.9, "centre_eV": -7.17, "lower_mark_eV": -7.2, "upper_mark_eV": -7.1}, "Ga 4s": {"electrons_per_atom": 1.2, "centre_eV": -5.84, "lower_mark_eV": -6.5, "upper_mark_eV": -4.2}, "Ga 4p": {"electrons_per_atom": 2.1, "centre_eV": -1.32, "lower_mark_eV": -3.1, "upper_mark_eV": -0.3}}, "states_at_the_fermi_level_per_eV_per_atom": 1.14, "mean_states_per_eV_per_atom_in_ranges_from_the_fermi_level": {"−1.5 to 0 eV": 0.83, "−0.3 to 0 eV": 1.02, "0 to 0.3 eV": 0.98, "0 to 1.5 eV": 1.01}, "shares_at_the_fermi_level_percent": {"La 5d": 65, "Ga 4p": 13, "La 4f": 7, "Zn 3d": 1, "the rest": 13}, "states_at_the_fermi_level_per_eV_per_atom_of_its_element": {"La 5d": 1.49, "La 4f": 0.16, "Zn 3d": 0.019, "Ga 4s": 0.034, "Ga 4p": 0.9}}, "ground_state": {"method": "r²SCAN", "program": "our DFT code", "energy_above_hull_meV_per_atom": 28, "magnetic_order": "none"}, "repeats": [{"of": "the analysis of the shells", "report": ["Our own script projected VASP's r²SCAN states of our DFT code's structure on free atoms' orbitals, made orthogonal by Löwdin's method, so counts and shares are approximate.", "Filled states per atom, of the shells that this analysis covers, with their centre, and in brackets their mean energies around the 10% and the 90% mark: La 5d, 2.5 electrons at −1.60 eV (−4.78 to −0.18); La 4f, 0.2 electrons at −0.94 eV (−3.65 to −0.10); Zn 3d, 10.0 electrons at −7.18 eV (−7.24 to −7.10); Ga 4s, 1.2 electrons at −5.84 eV (−6.54 to −4.16); Ga 4p, 2.0 electrons at −1.32 eV (−3.06 to −0.25).", "Energies are from the Fermi level, and states are counted down to −12 eV, or −17 for La 5d, Zn 3d, Ga 4s and Ga 4p. A shell may have gaps between its marks, and a little weight in a distant band can pull either one far out. The d shell of La is wide enough to take in part of its neighbours' states, so its count can be too high. The f shell of La is empty in the free atom, so what is counted in it is mixed in from other states, and depends much on the projection."]}, {"of": "the analysis of the Fermi level", "report": ["Our own script projected VASP's r²SCAN states of our DFT code's structure on free atoms' orbitals, made orthogonal by Löwdin's method, so counts and shares are approximate.", "States at the Fermi level, per eV and per atom of each element: La 5d 1.516, La 4f 0.173, Zn 3d 0.017, Ga 4s 0.035 and Ga 4p 0.903. So the states there are 65% La 5d, 7% La 4f, 13% Ga 4p and 13% in other orbitals. The d shell of La is wide enough to take in part of its neighbours' states, so its share can be too high. The f shell of La is empty in the free atom, so its share depends much on the projection.", "All the states, of both spins, per eV and atom: 1.158 at the Fermi level. Below it they average 1.022 over 0.3 eV and 0.832 over 1.5 eV, and above it 0.976 and 1.001.", "Within 1.5 eV of the Fermi level, and averaged over about 0.1 eV, that density is highest (2.01) at +1.20 eV. It is lowest (0.19) at +0.55 eV."]}], "notes_on_the_results": {"notes": ["Within 1.5 eV of the Fermi level the density of states, per eV and atom and averaged over about 0.1 eV, is highest (2.01) at +1.20 eV. Within 1.5 eV of the Fermi level it is lowest (0.20) at +0.55 eV."]}, "run_times": {"this_property": ["Our DFT code, r²SCAN single point with density of states (6 atoms, 490 k-points, 3,042-point k-mesh for the density of states): 28 s on 16 vCPUs (AMD EPYC)."]}}